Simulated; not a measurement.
{"formula": "Cu4VCl6F", "space_group": "Cm", "property": "magnetic ground state among collinear orders", "method": {"name": "r²SCAN+U (U = 1 eV on V)", "program": "dft", "known_error": "On oxides and halides with a U in our tests, it told rightly whether a magnet has a net moment or is an antiferromagnet in 158 of 184, missed measured ordered moments by 0.3 μB on average, and gave an order to 10 of 11 that really have none. Its competing phases and elements may have used any of our builds. Put on one zero, their energies agreed within 0.13 meV per atom in nine of ten, but about one magnetic run in fifty ended in another state."}, "notes": ["The moments are spins alone, and a site's is that within a sphere whose radius is about 0.4 of its atom's shortest bond.", "A label such as Cu1 counts that element's sites, in the structure's order.", "r²SCAN binds monovalent Cu in halides too weakly against divalent Cu and the metal, by 0.3 to 0.5 eV for each Cu atom in our tests against measurement. So it makes the real CuCl, CuBr and CuI unstable, and halides with less Cu too stable.", "With a U, an order of the d orbitals can distort a crystal far more than it really does."], "caution": "Some of these results are doubtful; see the notes after them.", "structure": {"cell": {"a": 11.949, "b": 7.324, "c": 12.101, "beta": 106.68}, "sites": [["Cu", "2a", 0, 0, 0], ["Cu", "2a", 0.2447, 0, 0.2134], ["Cu", "2a", 0.4969, 0, 0.4992], ["Cu", "2a", 0.7429, 0, 0.7145], ["Cu", "4b", 0.0132, 0.2535, 0.752], ["Cu", "4b", 0.016, 0.2479, 0.2514], ["V", "2a", 0.1926, 0, 0.5563], ["V", "2a", 0.6954, 0, 0.0561], ["Cl", "2a", 0.1097, 0, 0.719], ["Cl", "2a", 0.2984, 0, 0.412], ["Cl", "2a", 0.6125, 0, 0.2188], ["Cl", "2a", 0.8011, 0, 0.9122], ["Cl", "4b", 0.0517, 0.2259, 0.4477], ["Cl", "4b", 0.0544, 0.2739, 0.9479], ["Cl", "4b", 0.3217, 0.2519, 0.6506], ["Cl", "4b", 0.3238, 0.2482, 0.1511], ["F", "2a", 0.065, 0, 0.1834], ["F", "2a", 0.5639, 0, 0.6837]], "relaxed_in": "r²SCAN+U (U = 1 eV on V)", "starting_structure": "a calculated one, made by putting other elements into a structure from the Materials Project or the Crystallography Open Database and relaxing it with the learned potential PET-OMat"}, "values": {"magnetic_order": "antiferromagnetic", "kind_of_order_is_decided_in_this_method": true, "net_moment_μB_per_formula_unit": 0.0, "site_moments_μB": {"Cu1": [0.16, -0.16], "Cu3": [0.16, -0.16], "Cu5": [0.14, -0.14], "Cu6": [0.08, -0.08], "Cu4": [0.15, -0.15], "Cu2": [0.04, -0.04], "V1": [2.26, -2.26], "V2": [2.25, -2.25]}, "list_of_orders": [{"order": "parallel spins", "energy_meV_per_magnetic_atom": 0}, {"order": "the ground state's order (spins opposed in 1/6 of the V–V pairs at 7.16 Å and 1/3 at 7.19 Å)", "energy_meV_per_magnetic_atom": 14.7}, {"order": "spins opposed in 2/3 of the V–V pairs at 7.16 Å and 2/3 at 7.19 Å", "energy_meV_per_magnetic_atom": 22}, {"order": "spins opposed in 1/3 of the V–V pairs at 7.16 Å and 2/3 at 7.19 Å", "energy_meV_per_magnetic_atom": 27}, {"order": "spins opposed in all of the V–V pairs at 7.16 Å and none at 7.19 Å", "energy_meV_per_magnetic_atom": 38}]}, "ground_state": {"method": "r²SCAN+U", "program": "dft", "energy_above_hull_meV_per_atom": 130}, "notes_on_the_results": {"notes": ["By their coarse meshes of k-points, the list's energies can be several meV off.", "The crystal's relaxation began in space group F-43m with 12 atoms in the primitive cell, and didn't keep that symmetry.", "Spins are parallel out to 7.06 Å, and opposed in all of the V1–V2 pairs at 7.08 Å and in all at 7.16 Å. The spins form (001) layers 5.8 Å apart, two up and two down. In the usual cubic axes of the undistorted crystal, they are (111) layers. With its spins parallel, the net moment is 2.00 μB per formula unit, which counts the spin outside the spheres too.", "This is the lowest state found from 17 collinear starts. The list's distances and energies, per V, are from rougher runs with fewer k-points, on the structure relaxed from parallel spins. With the two compared states relaxed and with the full k-points, this state lies 14.0 meV per V below parallel spins. The list leaves out the state without moments, which lies at +2014.", "This order ends lower than in the list, after a relaxation that strains the crystal by up to 5.1% and shifts atoms by up to 0.60 Å.", "The electrons with a U may settle in several states, and this is the lowest that a search found in this cell. The orbitals with a U have less symmetry than the starting structure, and the atoms were free to follow.", "The ground state's Fermi level lies about 0.1 eV below a gap of about 1.9 eV, with 4 holes between them for every 48 atoms.", "The crystal comes out as a metal with its U, which suits insulators: a U favours moments, and an order of charges or orbitals that would open a gap can be missed."]}}